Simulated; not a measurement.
{"material": "amorphous SiO₂/largely crystalline HfO₂ with an oxide layer of V, at 10.9×10¹⁴ cations/cm²", "family": "thinner and thicker dipole layers between amorphous silica and largely crystalline hafnia", "design": {"dopant": "V", "codopant": null, "share": 50, "cations": 12}, "added_cations_1e14_per_cm2": {"V": 10.88}, "method": "Learned potentials made this structure. NEP89 quenched the two films, and PET-MAD relaxed them, and then, with every mass set to 25 u, melted the middle of the stack at 5000 K, held it at 3200 K for 4.5 ps, cooled it to 1400 K in 9 ps and then to 100 K, and relaxed it. r²SCAN at 500 eV (PAW, Γ point, dipole correction) then relaxed it for up to 12 steps, towards 0.12 eV/Å. Atoms tagged 0 stayed where the potentials put them, and those tagged 2 moved as one body. The undoped stacks' and crystalline oxides' values were calculated beforehand in the DFT code, with the same PAW files. A threshold shift is the vacuum step of a blank, which is the same stack with a layer of HfO₂, less this stack's. Each film's order is measured by the strongest Bragg peak of its outermost 12 cations, which is 1 in a perfect crystal. With only that many atoms, even a glass has a sizeable peak by chance. They are mostly atoms that are held during the melt, so either film can be less ordered nearer the layer. A cell counts only if a chain of bonds to oxygen joins the silica to the hafnia. By our own rule, a bond is within 1.25 times the sum of two covalent radii, or 3.1 Å for Ag, Cd, Hg, Tl, Pb, Bi and Po. This test wasn't applied to the blank's cells, or to those of the check against measurements. The blank's layer has as many cations as this one. What HSE06 adds to the blank is taken from a blank with eight.", "check_against_measurements": "At this dose the method failed its check. With La, Al and Y, mean shifts from the blank were 0.37 V off, where predicting no shift gives 0.29, though the three came out in the measured order. From the stack with no layer, which wasn't the check's zero, they were 0.20 V off. The measured values were interpolated or scaled from other doses, and the other elements and quantities are unchecked at this one. No measured shift was compared for V.", "limits": "There is no silicon channel, gate metal or fixed charge, and the layer was put at the interface by hand. The potentials have no explicit long-range electrostatics. PET-MAD's energies favour large dipoles more than r²SCAN's do, so it probably exaggerates differences between layers. The slab's free faces can set its gap. The melt's height is fixed by an assumed volume for each oxide, which the added thickness mostly repeats.", "zero_of_the_shifts": "The blank only adds HfO₂ to HfO₂, which should shift nothing, yet its vacuum step lies 0.41 ± 0.05 V from that of the stack with no layer, for an unknown cause. So the zero of these shifts is unsure by about that much, and those from the blank were mostly more negative than the measured ones.", "threshold_shift_of_all_cells_V": {"mean": -0.652, "standard_error": 0.079, "cells": 111, "mean_from_the_stack_with_no_layer": -0.259}, "left_out_of_the_mean_because": "the gap was under 0.2 eV", "r2SCAN": {"vacuum_step_hafnia_less_silica_eV": -3.671, "slab_gap_eV": 0.039, "highest_filled_state_shares": {"Si": 0.05, "O": 0.93, "Hf": 0.0, "V": 0.02}, "lowest_empty_state_shares": {"Si": 0.0, "O": 0.22, "Hf": 0.03, "V": 0.75}, "threshold_shift_V": 2.307, "largest_force_left_eV_per_angstrom": 0.198, "dopants": {"V": {"effective_coordination_number": 3.69, "oxygen_bond_angstrom": 1.716, "share_of_its_oxygens_on_Si": 0.23, "share_of_its_oxygens_on_Hf": 0.49}}, "strongest_Bragg_peak_of_the_outermost": {"Hf": 1.0, "Si": 0.5}, "fewest_bonds_to_cut_to_part_the_films": 2, "Si_O_Si_bridges": 43, "oxygens_on_one_Si": 11, "O_O_bonds": 0}, "structure_from_the_learned_potentials": {"cell_angstrom": [10.5, 10.5, 32.0], "elements": "Si O O O O Si Si O O O Si O Si O O Si Si O Si Si O O O O O O O Si O O Si O O O O O O O Si O Si Si O O Si O Si O O O O Si O O O O Si O O O Si O O Si O O Si O O Si Si Si O O O O Hf O O Hf Hf O O O O O Hf O O O O O Hf O O O Hf O O O O O O Hf O O Hf Hf Hf O O O O O Hf O O Hf Hf Hf O O Hf O O Hf O O O O Hf Hf O O Hf O Hf O Hf Hf O Hf Hf O O V O O O V O O O V V O O V O V O V O O O V O O O O V O V V V O O O O O O O O O O O", "tags": "111110100100100011010101010011010011110010011010100100100001111001011011112111211211121112121122212211112122121221111112222221212122112222122222111111111111111111111111111111111111111111", "positions_angstrom": [[7.37, 3.715, 12.608], [7.191, 9.056, 12.238], [2.559, 8.483, 11.406], [0.416, 6.095, 18.204], [8.263, 4.956, 13.089], [1.683, 9.349, 6.042], [9.159, 6.902, 9.711], [3.358, 4.165, 8.638], [4.925, 0.256, 5.8], [8.62, 8.217, 10.471], [9.61, 0.079, 6.227], [5.833, 0.377, 8.267], [2.788, 1.974, 11.621], [0.012, 7.313, 8.919], [5.95, 8.423, 5.471], [5.747, 9.278, 8.537], [8.369, 2.341, 10.197], [2.042, 3.323, 12.1], [7.364, 8.308, 6.315], [4.715, 0.545, 13.057], [2.105, 6.207, 7.886], [0.38, 5.245, 12.82], [8.967, 1.576, 6.049], [1.682, 5.575, 15.613], [4.511, 8.769, 7.591], [5.703, 8.654, 9.974], [7.072, 8.589, 7.898], [4.584, 9.181, 5.997], [7.629, 0.974, 10.995], [1.982, 0.594, 11.946], [1.116, 0.447, 8.347], [4.086, 1.95, 12.627], [8.209, 4.13, 6.739], [3.106, 8.949, 5.319], [7.618, 8.284, 19.624], [4.28, 5.988, 15.268], [7.348, 3.474, 10.991], [4.862, 10.141, 11.748], [8.014, 2.541, 6.971], [8.266, 6.064, 8.639], [8.982, 8.736, 12.035], [0.682, 6.831, 7.514], [0.907, 7.991, 6.436], [2.55, 7.986, 15.243], [5.748, 8.804, 11.56], [1.533, 2.036, 8.332], [2.913, 6.599, 15.939], [8.243, 2.182, 8.543], [1.52, 5.111, 10.29], [2.145, 10.183, 7.354], [6.48, 2.259, 6.563], [1.471, 9.702, 11.236], [10.131, 0.107, 7.784], [10.202, 5.732, 6.858], [3.713, 10.259, 14.055], [7.892, 6.78, 6.145], [8.597, 5.654, 7.089], [3.987, 2.076, 7.372], [8.492, 9.428, 5.907], [9.379, 5.805, 10.865], [1.654, 4.872, 11.899], [3.684, 6.501, 9.99], [0.099, 9.085, 11.745], [5.31, 1.259, 7.004], [0.48, 10.253, 5.348], [3.358, 2.029, 10.093], [3.064, 2.584, 8.571], [1.325, 10.166, 9.712], [4.918, 7.521, 12.126], [2.675, 5.5, 9.206], [3.463, 7.136, 11.483], [9.434, 5.881, 12.468], [7.415, 5.307, 22.997], [4.299, 9.144, 19.131], [2.062, 9.223, 24.867], [3.706, 7.898, 22.593], [8.989, 6.832, 18.896], [7.224, 0.177, 23.056], [9.06, 9.223, 24.865], [3.8, 9.428, 21.159], [2.092, 6.695, 22.548], [3.812, 8.897, 26.68], [5.804, 3.291, 18.067], [0.267, 5.341, 22.981], [0.349, 0.097, 23.004], [2.058, 1.251, 24.665], [7.433, 4.332, 21.194], [7.279, 7.875, 22.812], [3.749, 4.329, 19.205], [5.561, 3.972, 24.866], [7.84, 2.564, 19.574], [9.062, 3.975, 24.869], [5.549, 6.854, 22.575], [3.822, 5.378, 23.004], [3.811, 1.204, 26.62], [0.31, 6.456, 26.63], [3.813, 10.336, 25.149], [1.994, 5.298, 21.148], [7.311, 6.455, 26.625], [2.062, 3.975, 24.864], [0.478, 7.889, 22.534], [5.65, 8.566, 21.297], [7.249, 0.233, 20.499], [5.59, 1.546, 22.558], [0.314, 3.645, 26.679], [7.631, 2.642, 22.399], [5.561, 7.751, 26.256], [0.31, 10.338, 25.15], [5.969, 1.627, 19.4], [7.31, 3.645, 26.681], [0.27, 2.636, 22.851], [0.31, 8.899, 26.679], [9.059, 1.251, 24.669], [3.88, 2.671, 22.77], [3.835, 4.161, 21.321], [10.442, 8.036, 19.662], [6.668, 4.821, 15.95], [8.97, 1.134, 22.552], [9.043, 6.996, 22.629], [9.06, 7.751, 26.256], [9.062, 6.502, 24.671], [3.812, 6.455, 26.628], [5.56, 2.5, 26.255], [5.559, 1.25, 24.669], [0.311, 1.205, 26.622], [2.12, 1.435, 22.562], [7.309, 8.896, 26.68], [8.902, 0.114, 18.135], [5.559, 6.498, 24.672], [6.039, 8.427, 17.038], [9.061, 2.5, 26.255], [2.06, 7.752, 26.259], [6.283, 0.253, 17.899], [5.622, 5.508, 21.091], [0.311, 5.09, 25.156], [5.562, 9.222, 24.863], [3.812, 5.089, 25.154], [7.312, 1.204, 26.626], [0.43, 9.386, 21.12], [7.312, 5.087, 25.154], [2.06, 6.502, 24.675], [2.061, 2.5, 26.251], [7.312, 10.338, 25.152], [3.811, 3.646, 26.679], [10.097, 4.225, 16.361], [7.691, 0.702, 12.707], [2.824, 5.932, 12.384], [10.434, 2.34, 18.518], [5.918, 4.015, 13.444], [7.33, 9.123, 21.047], [4.862, 0.69, 20.853], [5.655, 3.048, 20.946], [9.733, 3.911, 20.849], [5.002, 9.568, 17.675], [7.305, 3.918, 17.383], [8.031, 2.34, 13.228], [2.888, 6.732, 17.596], [3.78, 3.292, 17.897], [8.044, 5.068, 18.491], [0.592, 3.96, 21.748], [2.022, 2.929, 21.136], [1.675, 7.575, 18.744], [3.832, 0.106, 23.015], [3.918, 1.787, 18.571], [4.424, 3.43, 15.925], [2.69, 9.75, 15.329], [8.682, 7.954, 17.261], [8.997, 9.078, 21.757], [9.013, 10.214, 13.038], [6.183, 0.638, 13.709], [7.822, 9.46, 17.167], [2.085, 0.072, 21.046], [0.912, 4.798, 16.975], [9.257, 1.492, 19.131], [5.268, 4.539, 15.007], [1.556, 8.91, 17.936], [9.15, 7.39, 12.974], [1.309, 10.497, 15.339], [2.269, 8.012, 20.447], [8.611, 6.144, 20.868], [7.976, 9.958, 15.704], [2.123, 3.514, 17.334], [8.13, 2.667, 16.878], [3.719, 10.186, 16.707], [9.858, 2.42, 10.648], [9.909, 0.795, 20.684]]}, "structure_after_r2SCAN": {"cell_angstrom": [10.5, 10.5, 32.0], "elements": "Si O O O O Si Si O O O Si O Si O O Si Si O Si Si O O O O O O O Si O O Si O O O O O O O Si O Si Si O O Si O Si O O O O Si O O O O Si O O O Si O O Si O O Si O O Si Si Si O O O O Hf O O Hf Hf O O O O O Hf O O O O O Hf O O O Hf O O O O O O Hf O O Hf Hf Hf O O O O O Hf O O Hf Hf Hf O O Hf O O Hf O O O O Hf Hf O O Hf O Hf O Hf Hf O Hf Hf O O V O O O V O O O V V O O V O V O V O O O V O O O O V O V V V O O O O O O O O O O O", "tags": "111110100100100011010101010011010011110010011010100100100001111001011011112111211211121112121122212211112122121221111112222221212122112222122222111111111111111111111111111111111111111111", "positions_angstrom": [[7.685, 3.586, 12.561], [7.245, 9.03, 12.269], [2.591, 8.445, 11.426], [1.262, 5.254, 18.072], [8.421, 4.892, 13.105], [1.683, 9.349, 6.042], [9.173, 6.873, 9.707], [3.358, 4.165, 8.638], [4.925, 0.256, 5.8], [8.622, 8.165, 10.495], [9.61, 0.079, 6.227], [5.833, 0.377, 8.267], [2.837, 1.936, 11.634], [0.012, 7.313, 8.919], [5.95, 8.423, 5.471], [5.747, 9.278, 8.537], [8.514, 2.245, 10.148], [2.082, 3.282, 12.123], [7.364, 8.308, 6.315], [4.828, 0.572, 13.135], [2.105, 6.207, 7.886], [0.493, 5.261, 12.836], [8.967, 1.576, 6.049], [2.478, 4.892, 15.424], [4.511, 8.769, 7.591], [5.709, 8.714, 10.001], [7.072, 8.589, 7.898], [4.584, 9.181, 5.997], [7.805, 0.887, 11.003], [2.058, 0.538, 11.978], [1.116, 0.447, 8.347], [4.126, 1.927, 12.667], [8.209, 4.13, 6.739], [3.106, 8.949, 5.319], [8.512, 7.304, 19.548], [5.03, 5.615, 15.218], [7.555, 3.394, 10.969], [4.915, 10.11, 11.874], [8.014, 2.541, 6.971], [8.266, 6.064, 8.639], [9.034, 8.678, 12.034], [0.682, 6.831, 7.514], [0.907, 7.991, 6.436], [3.086, 7.461, 15.077], [5.799, 8.79, 11.584], [1.533, 2.036, 8.332], [3.552, 6.077, 15.741], [8.243, 2.182, 8.543], [1.553, 5.106, 10.319], [2.145, 10.183, 7.354], [6.48, 2.259, 6.563], [1.514, 9.677, 11.224], [10.131, 0.107, 7.784], [10.202, 5.732, 6.858], [3.92, 10.301, 14.264], [7.892, 6.78, 6.145], [8.597, 5.654, 7.089], [3.987, 2.076, 7.372], [8.492, 9.428, 5.907], [9.438, 5.773, 10.861], [1.754, 4.842, 11.913], [3.711, 6.494, 9.973], [0.129, 9.071, 11.721], [5.31, 1.259, 7.004], [0.48, 10.253, 5.348], [3.38, 2.023, 10.102], [3.064, 2.584, 8.571], [1.366, 10.167, 9.714], [4.97, 7.5, 12.124], [2.675, 5.5, 9.206], [3.52, 7.111, 11.469], [9.548, 5.864, 12.456], [8.381, 4.31, 22.87], [5.162, 8.038, 19.057], [3.044, 8.216, 24.745], [4.641, 6.893, 22.492], [9.852, 5.821, 18.8], [8.219, -0.795, 22.949], [10.042, 8.216, 24.743], [4.722, 8.426, 21.05], [3.025, 5.696, 22.414], [4.794, 7.89, 26.557], [6.642, 2.255, 17.817], [1.246, 4.311, 22.855], [1.313, -0.905, 22.893], [3.04, 0.243, 24.543], [8.398, 3.393, 21.02], [8.212, 6.898, 22.731], [4.741, 3.505, 19.102], [6.543, 2.964, 24.743], [8.733, 1.458, 19.221], [10.044, 2.968, 24.746], [6.493, 5.87, 22.468], [4.785, 4.378, 22.88], [4.793, 0.197, 26.497], [1.292, 5.449, 26.508], [4.795, 9.328, 25.027], [2.951, 4.298, 21.01], [8.294, 5.448, 26.503], [3.044, 2.967, 24.742], [1.413, 6.89, 22.464], [6.58, 7.604, 21.234], [8.113, -0.73, 20.437], [6.576, 0.499, 22.373], [1.296, 2.638, 26.556], [8.636, 1.669, 22.178], [6.543, 6.743, 26.133], [1.292, 9.33, 25.028], [6.804, 0.662, 19.193], [8.292, 2.638, 26.558], [1.234, 1.616, 22.679], [1.292, 7.891, 26.556], [10.041, 0.244, 24.546], [4.9, 1.668, 22.645], [4.818, 3.165, 21.208], [11.274, 7.046, 19.625], [7.377, 4.17, 15.993], [9.967, 0.195, 22.428], [9.981, 6.031, 22.535], [10.042, 6.744, 26.134], [10.044, 5.495, 24.549], [4.795, 5.447, 26.505], [6.543, 1.492, 26.133], [6.541, 0.243, 24.547], [1.293, 0.197, 26.5], [3.11, 0.462, 22.444], [8.291, 7.889, 26.558], [9.695, -1.023, 17.988], [6.541, 5.491, 24.55], [6.853, 7.327, 16.933], [10.043, 1.492, 26.132], [3.042, 6.745, 26.137], [7.067, -0.838, 17.805], [6.589, 4.533, 20.982], [1.294, 4.082, 25.034], [6.544, 8.214, 24.741], [4.794, 4.081, 25.032], [8.294, 0.196, 26.504], [1.356, 8.418, 21.051], [8.294, 4.08, 25.031], [3.042, 5.495, 24.552], [3.043, 1.492, 26.129], [8.294, 9.33, 25.03], [4.793, 2.638, 26.557], [10.952, 3.423, 16.258], [7.845, 0.645, 12.71], [2.939, 5.883, 12.381], [11.288, 1.15, 18.25], [6.237, 3.695, 13.442], [8.257, 8.156, 20.973], [5.729, -0.291, 20.674], [6.627, 2.049, 20.771], [10.732, 2.925, 20.636], [5.812, 8.466, 17.575], [8.087, 3.075, 17.257], [8.385, 2.243, 13.184], [3.59, 6.152, 17.396], [4.582, 2.481, 17.8], [8.793, 4.069, 18.586], [1.568, 2.979, 21.575], [3.032, 1.935, 21.02], [2.465, 6.8, 18.709], [4.833, -0.889, 22.894], [4.727, 0.944, 18.43], [5.039, 2.968, 15.937], [3.244, 9.214, 15.4], [9.476, 6.845, 17.127], [9.924, 8.073, 21.667], [9.075, 10.097, 13.129], [6.328, 0.748, 13.712], [8.596, 8.344, 17.031], [3.028, -0.914, 20.97], [1.772, 4.052, 16.8], [10.127, 0.356, 18.945], [5.916, 4.11, 15.078], [2.356, 8.279, 18.181], [9.218, 7.348, 12.989], [1.909, 9.826, 15.95], [3.127, 7.032, 20.424], [9.574, 5.17, 20.789], [8.716, 8.853, 15.569], [2.895, 2.783, 17.363], [8.941, 1.971, 16.544], [4.552, 9.137, 16.621], [10.02, 2.273, 10.545], [10.812, -0.241, 20.548]]}, "notes_on_the_results": {"note": "This is one small cell. Its step scatters from cell to cell by 0.6 to 1.2 V, depending on the layer, so only the mean of many is a prediction. A state's shares are as the DFT code divides it among the atoms, and another division would give other shares. In 27 of the 111 cells in the mean, cutting 3 bonds or fewer would part the two films. The other 84 have a mean shift of −0.61 ± 0.08 V."}, "run_times": ["melt and quench of 2 cells with the learned potential PET-MAD, 64 runs (186 atoms): 2,496 to 8,073 s each on 4 vCPUs (AMD EPYC, Intel Xeon).", "r²SCAN relaxation, 127 runs (186 atoms): 136 to 1,476 s each on 16 vCPUs (AMD EPYC, Intel Xeon).", "HSE06 single point, 4 runs (186 atoms): 783 to 1,793 s each on 16 vCPUs (AMD EPYC, Intel Xeon)."]}